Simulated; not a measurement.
{"formula": "Sr3Ca3Ru4O14", "space_group": "P1", "property": "Mössbauer parameters", "of": {"nucleus": "99Ru"}, "method": {"name": "r²SCAN", "program": "dft", "known_error": "In our tests its isomer shifts missed 11 measured ones by 0.06 mm/s on average, of a range of 1.9."}, "notes": ["The parameters are for atoms at rest. Velocities are for the γ ray of 89.4 keV. The coupling is eQVzz, for the excited level's tabulated quadrupole moment Q of +231 mb (Stone, IAEA, INDC(NDS)-0833, 2021). A site's number counts its element's sites in the structure's order.", "The hyperfine field rests on the calculated magnetic order, leaves out its orbital and dipolar parts, which can be as large, and isn't given as a value. In our tests on two oxides, with parallel spins, it was 0.9 and 2.9 times the measured one.", "The isomer shift is against Ru metal, from the density at the nucleus by a straight line that is fitted to the measured shifts of 11 sites. Four of those are complex ions, which we calculated in salts of our own choice. We haven't compared this nucleus's calculated couplings with measured ones.", "The gradients are those of the magnetic state, whose order, uneven filling of the orbitals or slight distortion can give a site a gradient or an asymmetry that the structure's symmetry forbids.", "The gradient at Ru depends on how its open d shell is filled, which spin–orbit coupling, left out here, can change. In our tests on four salts of Fe with nearly degenerate d orbitals, the splittings were mostly 1.6 to 3 times too large.", "The remaining notes are on the crystal's structure and ground state.", "Without a U, r²SCAN can turn an insulating oxide or halide with moments into a metal.", "r²SCAN can give a metal moments that are too large, or that the real one lacks, and can choose the wrong order."], "caution": "The crystal's structure or ground state is in some doubt; see the notes after the results.", "structure": {"cell": {"a": 5.521, "b": 5.526, "c": 10.305, "alpha": 105.54, "beta": 90.38, "gamma": 90.04}, "sites": [["Sr", "1a", 0, 0, 0], ["Sr", "1a", 0.0518, 0.1887, 0.3772], ["Sr", "1a", 0.5481, 0.6759, 0.3743], ["Ca", "1a", 0.4828, 0.4785, 1.0012], ["Ca", "1a", 0.4829, 0.8518, 0.7499], ["Ca", "1a", 0.9825, 0.382, 0.7504], ["Ru", "1a", 0.0195, 0.5829, 0.1765], ["Ru", "1a", 0.0218, 0.7813, 0.5756], ["Ru", "1a", 0.5213, 0.0802, 0.1771], ["Ru", "1a", 0.5229, 0.2814, 0.578], ["O", "1a", 0.0119, 0.7358, 0.3776], ["O", "1a", 0.0395, 0.4454, 0.9762], ["O", "1a", 0.0439, 0.8135, 0.7671], ["O", "1a", 0.2329, 0.0899, 0.6058], ["O", "1a", 0.2433, 0.8497, 0.1605], ["O", "1a", 0.3019, 0.3734, 0.1991], ["O", "1a", 0.3147, 0.5578, 0.5507], ["O", "1a", 0.5166, 0.0371, 0.9777], ["O", "1a", 0.5226, 0.129, 0.3784], ["O", "1a", 0.5401, 0.4414, 0.7757], ["O", "1a", 0.7311, 0.0081, 0.6089], ["O", "1a", 0.7326, 0.7796, 0.1485], ["O", "1a", 0.8017, 0.3119, 0.1995], ["O", "1a", 0.8116, 0.4777, 0.5534]], "relaxed_in": "r²SCAN", "starting_structure": "a calculated one from the Materials Project"}, "values": {"sites": {"Ru1": {"isomer_shift_mm_per_s": -0.32, "quadrupole_coupling_mm_per_s": -0.11, "Vzz_1e21_V_per_m2": -1.42, "asymmetry": 0.66, "Vzz_axis": "at 81° to its shortest bond (to O)", "contact_hyperfine_field_T": null}, "Ru2": {"isomer_shift_mm_per_s": -0.32, "quadrupole_coupling_mm_per_s": 0.18, "Vzz_1e21_V_per_m2": 2.32, "asymmetry": 0.27, "Vzz_axis": "towards a neighbouring O", "contact_hyperfine_field_T": null}, "Ru3": {"isomer_shift_mm_per_s": -0.31, "quadrupole_coupling_mm_per_s": -0.09, "Vzz_1e21_V_per_m2": -1.23, "asymmetry": 0.42, "Vzz_axis": "at 23° to its shortest bond (to O)", "contact_hyperfine_field_T": null}, "Ru4": {"isomer_shift_mm_per_s": -0.26, "quadrupole_coupling_mm_per_s": -0.2, "Vzz_1e21_V_per_m2": -2.6, "asymmetry": 0.53, "Vzz_axis": "at 76° to its shortest bond (to O)", "contact_hyperfine_field_T": null}}, "mean_isomer_shift_mm_per_s": -0.3}, "ground_state": {"method": "r²SCAN", "program": "dft", "energy_above_hull_meV_per_atom": 20, "magnetic_order": "ferromagnetic", "kind_of_order_is_decided_in_this_method": false}, "notes_on_the_results": {"notes": ["At Ru1, a coarser mesh of k-points changes the quadrupole coupling by 0.02 mm/s.", "At Ru1 the calculation gives a contact hyperfine field of −30.8 T, counted as positive along the crystal's net spin moment.", "At Ru2 the calculation gives a contact hyperfine field of −30.1 T, counted as positive along the crystal's net spin moment.", "At Ru3, a coarser mesh of k-points changes the quadrupole coupling by 0.01 mm/s.", "At Ru3 the calculation gives a contact hyperfine field of −31.0 T, counted as positive along the crystal's net spin moment.", "At Ru4 the calculation gives a contact hyperfine field of −33.6 T, counted as positive along the crystal's net spin moment.", "By Löwdin's projections, Ru1's d orbitals hold 6.27 electrons, and dxy + dx²−y² − (dxz + dyz)/2 − dz² is −0.05, with z along the axis of Vzz; Ru2's d orbitals hold 6.26 electrons, and dxy + dx²−y² − (dxz + dyz)/2 − dz² is +0.24, with z along the axis of Vzz; Ru4's d orbitals hold 6.21 electrons, and dxy + dx²−y² − (dxz + dyz)/2 − dz² is −0.05, with z along the axis of Vzz. These counts move charge from anions to cations, so they compare only between sites with like neighbours, and to about 0.03 electron. A positive imbalance makes Vzz more positive, but uneven p orbitals, which aren't counted, often outweigh it.", "The remaining notes are on the crystal's structure and ground state.", "The magnetic order is undecided, since the lowest states are too close to rank with confidence.", "The ground state leaves out spin–orbit coupling, which is strong on Ru, and can change or remove the moments, and with them the order and any gap."]}, "run_times": {"this_property": ["r²SCAN single point with electric field gradients, 2 runs (24 atoms, spin-polarised): 4.2 min (320 k-points) and 7.0 min (630 k-points) on 16 vCPUs (AMD EPYC).", "r²SCAN single point (24 atoms, 384 k-points, spin-polarised): 6.3 min on 16 vCPUs (AMD EPYC).", "Together these used 4.7 vCPU-hours."]}}